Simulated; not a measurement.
{"formula": "GaNbF6", "space_group": "P312", "property": "surface energy and band edges", "of": {"face": "(2 -1 -1 2)", "termination": "2 F, with F at 0.93 Å beneath it as cut"}, "method": {"name": "r²SCAN on a slab", "program": "dft"}, "notes": ["The cut isn't flat, but goes round some atoms.", "The cut breaks 8.3 Ga–F (2.60 Å) bonds per nm², for the two new faces together.", "The slab is bare and stoichiometric. A learned potential (PET-OMat) chose its cut and starting positions, from which r²SCAN relaxed it.", "The remaining notes are on the crystal's structure and ground state.", "The gap of a halide in r²SCAN is typically 25 to 35% too narrow, by our tests."], "caution": "Some of these results are doubtful; see the notes after them.", "structure": {"cell": {"a": 5.3, "c": 5.81}, "sites": [["Ga", "1a", 0, 0, 0], ["Nb", "1d", "1/3", "2/3", 0.5], ["F", "6l", 0.0415, 0.3747, 0.3079]], "relaxed_in": "r²SCAN", "starting_structure": "a calculated one from the Alexandria database", "slab": {"atoms": 48, "thickness_A": 11.7, "surface_cell": {"a": 7.86, "b": 9.18, "gamma": 90.0}}}, "values": {"surface_energy_J_per_m2": null, "ionisation_energy_eV": null, "electron_affinity_eV": null}, "ground_state": {"method": "r²SCAN", "program": "dft", "energy_above_hull_meV_per_atom": 75, "magnetic_order": "none"}, "notes_on_the_results": {"notes": ["More than 3.5 Å below the face, neighbouring atoms move 1.3 Å against each other as the slab relaxes, so it may no longer be a piece of this crystal. So its figures are unreliable, and none is given as a value."], "on_the_method": {"known_error": "None applies, since it gives no value."}}, "run_times": {"this_property": ["The learned potential PET-OMat, first guess at the structure, which DFT may not use (8 atoms): 14 s on 4 vCPUs (AMD EPYC).", "The learned potential PET-OMat, screening and relaxations of candidate slabs, 4 runs (at most 128 atoms): from 95 s (1 face) to 7.7 min (13 faces) on 16 vCPUs (AMD EPYC), summing to 14 min.", "r²SCAN relaxation in a fixed cell, 4 runs (cell with vacuum): from 28 s (32 atoms, 6 k-points, 9 steps) to 3.0 min (48 atoms, 6 k-points, 16 steps) on 16 vCPUs (Intel Xeon), summing to 5.4 min.", "r²SCAN single point, 5 runs (cell with vacuum): from 19 s (48 atoms, 9 k-points) to 42 s (40 atoms, 12 k-points) on 16 vCPUs (Intel Xeon), summing to 2.4 min.", "r²SCAN single point, 4 runs: from 13 s (8 atoms, 117 k-points) to 23 s (16 atoms, 60 k-points) on 4 vCPUs (Intel Xeon), summing to 73 s.", "r²SCAN single point with band energies (48 atoms, 12 k-points, bands at 18 k-points, cell with vacuum): 51 s on 16 vCPUs (Intel Xeon).", "r²SCAN single point with band energies (8 atoms, 4×4×4 k-mesh, bands at 1 k-point): 12 s on 4 vCPUs (Intel Xeon).", "HSE06 single point with band energies (8 atoms, 4×4×4 k-mesh, bands at 2 k-points): 23 s on 16 vCPUs (AMD EPYC).", "Together these used 6.2 vCPU-hours.", "These runs were for 4 cuts of its faces together."]}}